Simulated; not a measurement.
{"subject": "Diffusion of one Pb adatom on bare TiN(100)", "series": ["Adatoms on bare TiN(100), in which the adatom changes", "Pb adatoms on bare faces of compounds and semiconductors, in which the substrate changes"], "substrate": "The cell has Ti₃₆N₃₆ and one adatom, in 8.96 × 8.96 Å at 90°, and is 21.9 Å high. The slab was cut from the bulk crystal, with 4 atomic layers. The lowest 2 are held at the bulk's places. Its lattice constants are r²SCAN+rVV10's. The clean slab was relaxed in each semilocal method, also from one random shake, which found nothing lower by over 0.02 eV.", "method": {"r²SCAN+rVV10": "Plane-wave PAW in the DFT code, with a cutoff of 510 eV (the middle of a smooth one), 4 × 4 k-points shifted off Γ, Gaussian smearing of 0.15 eV extrapolated to zero, and a dipole correction. Sites and saddles were run without spin, unless a test of each found a lower magnetic state. Each site and saddle is converged to 0.03 eV/Å on DFT's own forces, and each saddle's DFT curvature along its path is negative or nearly zero, unless a doubt says otherwise. Forces had an SCF tolerance of 1e-6 eV an atom, which is looser than the default. Each energy had the default, and the program's search for lower electronic states.", "rev-vdW-DF2": "Converged in the same way in the same cell, with a cutoff of 510 eV. Its points began at r²SCAN+rVV10's, and it had no search of its own for other sites or paths.", "RPBE": "Converged in the same way in the same cell, with a cutoff of 510 eV. Its points began at r²SCAN+rVV10's, and it had no search of its own for other sites or paths.", "search": "The learned potential PET-MAD-S v1.6.0 and then PET-OMAD-S v1.0.0, corrected to this case's 16 r²SCAN+rVV10 points, proposed the structures. From 6 unlike places it found 1 site and traced 1 path between sites. Exchange with the surface's atoms isn't covered. Every energy here is DFT's, but which sites a saddle joins, and the stability of each point in other directions, rest on that corrected potential.", "left_out": "The energies have no zero-point or thermal part, and no spin–orbit coupling. The cell is neutral, and the surface has no defects but those named."}, "known_errors": ["Against 87 measured barriers on flat faces, mostly of metals, r²SCAN+rVV10's median error is 26% (0.08 eV), more often too high than too low, which misses our mark of 20%. Between cases that share an adatom or a substrate and differ by over 0.1 eV, it has the right order in 169 of 186 pairs, with a mean error of 47% of the mean difference. The measurements have errors too, and those of different laboratories sometimes differ severalfold. Only 9 of them aren't on metals (Ge(001), Si(001), TiO2(110), graphene), and there the median error is 31% (0.09 eV), or 26% in PBEsol.", "Against 26 measured adsorption energies of metal atoms, nearly all on metals, r²SCAN+rVV10's median error is 26% (0.53 eV; always guessing the measured median gives 15%), and it binds too strongly in 21. That misses our mark of 10%.", "A harder search from other starts, begun on another potential, was made for 19 random cases of this sort (4 slower ones, on the less symmetric faces above all, had not ended, and may do worse). It changed 1 of 18 barriers by over 0.03 eV (+0.12 eV), and 3 more had a value in only one of the searches. Rearranged structures are only met by chance, and it met one over 0.1 eV below the usual search's lowest in 4 of those cases. In one its lowest site was 0.1 eV (3%) lower.", "Thicker or wider slabs of this sort weren't tried with an adatom."], "meanings": "An adsorption energy is from the clean slab and the free atom, and is negative where the atom binds. A barrier for hopping is the highest saddle on the lowest route that was found from the adatom's lowest site to a copy of it, less that site's energy. A structure counts as rearranged, and not as a site, if an atom of the slab has left its place, or if the adatom lies over 2 Å below where it would touch the slab from above (by covalent radii).", "doubts": ["Some of these results are doubtful; see the notes after them."], "energies_eV": {"barrier for hopping, in the easiest direction": {"r²SCAN+rVV10": 0.607, "rev-vdW-DF2": 0.533, "RPBE": 0.487}, "adsorption energy": {"r²SCAN+rVV10": -2.535, "rev-vdW-DF2": -2.532, "RPBE": -1.729}}, "agreement_between_methods": ["The barrier for hopping spans 0.120 eV among these 3 methods, or 22% of their mean size.", "The adsorption energy spans 0.806 eV among these 3 methods, or 36% of their mean size.", "They agree on the sign of each energy that more than one of them gives."], "rates_per_second": {"about": "At 25, 100, 250 and 400 °C, for crossing one copy of that saddle from the site that its barrier counts from, by transition-state theory with no tunnelling or recrossing. Every method takes r²SCAN+rVV10's prefactors, which treat the adatom alone, on a held slab, as a quantum harmonic oscillator. The prefactors haven't been checked against measurements, and an error of 0.1 eV in a barrier changes a rate 49-fold at 25 °C and 5.6-fold at 400 °C.", "hopping, in the easiest direction": {"prefactor": "1.1e12, 1.1e12, 1.1e12, 1.1e12 (from vibrations of 1.4, 1.4 and 3.5 THz at the site, and 2.1 and 2.9 THz across the saddle)", "r²SCAN+rVV10": "5.9e1, 6.8e3, 1.5e6, 3.0e7", "rev-vdW-DF2": "1.0e3, 6.8e4, 7.8e6, 1.1e8", "RPBE": "6.3e3, 2.8e5, 2.2e7, 2.4e8", "fastest_over_slowest": "1.1e2, 42, 14, 7.9"}}, "routes_in_r²SCAN+rVV10": {"barrier for hopping, in the easiest direction": "Routes of this height span the whole plane. On the corrected potential one of them has 1 move, of 3.0 Å, and advances by (0.0, 3.0) Å."}, "sites_and_saddles_in_r²SCAN+rVV10": {"lowest site": {"nearest_neighbours_A": "1 N at 2.30, 4 Ti at 3.14", "height_over_the_clean_slab's_outermost_atom_A": 2.19, "most_displaced_atom_of_the_slab": "N, by 0.11 Å", "adatom's_Bader_charge_e": -0.19, "adatom's_Hirshfeld_moment_muB": 0.0, "change_in_the_work_function_eV": 0.73, "atoms_around_the_adatom_A": "Pb 0.00 0.00 0.00; N 0.00 0.00 -2.30; Ti 1.53 -1.53 -2.28; Ti 1.53 1.53 -2.28; Ti -1.53 1.53 -2.27; Ti -1.53 -1.53 -2.28; N 0.00 3.01 -2.22; N 3.01 0.00 -2.22; N 0.00 -3.01 -2.22; N -3.01 0.00 -2.22"}, "saddle of the hop": {"energy_over_the_lowest_site_eV": 0.607, "nearest_neighbours_A": "2 N at 2.65, 2 Ti at 2.82", "height_over_the_clean_slab's_outermost_atom_A": 2.21, "most_displaced_atom_of_the_slab": "Ti, by 0.12 Å", "adatom's_Bader_charge_e": 0.04, "adatom's_Hirshfeld_moment_muB": 0.0, "change_in_the_work_function_eV": 0.36, "adatom's_rough_share_of_the_motion_along_the_path": 0.93, "atoms_around_the_adatom_A": "Pb 0.00 0.00 0.00; N -1.52 0.01 -2.17; N 1.52 0.01 -2.17; Ti 0.00 -1.60 -2.32; Ti 0.00 1.61 -2.32; N -1.50 -3.00 -2.23; N 1.50 -3.00 -2.23; N -1.50 3.01 -2.23; N 1.50 3.01 -2.23; Ti -3.00 -1.49 -2.36; Ti 3.00 -1.49 -2.36; Ti -3.00 1.51 -2.36; Ti 3.00 1.51 -2.36"}}, "clean_surface": {"work_function_eV": {"r²SCAN+rVV10": 2.79, "rev-vdW-DF2": 3.18, "RPBE": 2.71}, "top_layer's_d_band_centre_from_the_Fermi_level_eV": {"r²SCAN+rVV10": {"Ti": 0.83}}}, "free_atom": {"moment_muB": {"r²SCAN+rVV10": 2.0, "rev-vdW-DF2": 2.0, "RPBE": 2.0}, "has_fractional_occupations_in": ["rev-vdW-DF2"]}, "notes_on_the_results": {"doubts": ["For the lowest site and saddle of the hop, the program warned in r²SCAN+rVV10 that some electron density remains in the middle of the vacuum.", "For the clean slab, the program warned in r²SCAN+rVV10 that it couldn't rule out a lower magnetic state.", "For the lowest site and saddle of the hop, the program warned in rev-vdW-DF2 that some electron density remains in the middle of the vacuum.", "For the lowest site and saddle of the hop, the program warned in RPBE that some electron density remains in the middle of the vacuum."]}, "run_times": ["r²SCAN+rVV10 relaxation of a clean slab (72 atoms): 568 s on 16 vCPUs (AMD EPYC).", "search for sites and paths on the learned potential PET-MAD-S v1.6.0 (73 atoms): 48 s on 8 vCPUs (Intel Xeon).", "r²SCAN+rVV10 single points that steer the search in the DFT code, 2 runs (73 atoms): 47 to 286 s each on 16 vCPUs (AMD EPYC, Intel Xeon).", "search for sites and paths on the learned potential PET-OMAD-S v1.0.0, corrected to the DFT points so far, 2 runs (73 atoms): 119 to 161 s each on 8 vCPUs (AMD EPYC, Intel Xeon).", "r²SCAN+rVV10 points that settle a minimum, and its search for lower states, in the DFT code (73 atoms): 746 s on 16 vCPUs (AMD EPYC).", "r²SCAN+rVV10 points that settle a saddle, and its search for lower states, in the DFT code (73 atoms): 1,252 s on 16 vCPUs (Intel Xeon).", "r²SCAN+rVV10 single point of a clean slab, with the search for lower states, in the DFT code (72 atoms): 603 s on 16 vCPUs (AMD EPYC).", "r²SCAN+rVV10 states of a free atom in the DFT code (1 atoms): 174 s on 8 vCPUs (AMD EPYC).", "r²SCAN+rVV10 single points for the adatom's vibrations in the DFT code, 2 runs (73 atoms): 407 to 466 s each on 16 vCPUs (AMD EPYC 9755).", "rev-vdW-DF2 relaxation of a clean slab, 2 runs (72 atoms): 22 to 269 s each on 16 vCPUs (AMD EPYC).", "rev-vdW-DF2 single point of a clean slab, with the search for lower states, in the DFT code (72 atoms): 230 s on 16 vCPUs (AMD EPYC).", "rev-vdW-DF2 states of a free atom in the DFT code (1 atoms): 73 s on 8 vCPUs (AMD EPYC).", "rev-vdW-DF2 points that settle a minimum, and its search for lower states, in the DFT code (73 atoms): 815 s on 16 vCPUs (Intel Xeon).", "rev-vdW-DF2 points that settle a saddle, and its search for lower states, in the DFT code (73 atoms): 352 s on 16 vCPUs (AMD EPYC).", "RPBE relaxation of a clean slab, 2 runs (72 atoms): 26 to 219 s each on 16 vCPUs (AMD EPYC).", "RPBE single point of a clean slab, with the search for lower states, in the DFT code (72 atoms): 207 s on 16 vCPUs (AMD EPYC).", "RPBE states of a free atom in the DFT code (1 atoms): 71 s on 8 vCPUs (AMD EPYC).", "RPBE points that settle a minimum, and its search for lower states, in the DFT code (73 atoms): 333 s on 16 vCPUs (AMD EPYC).", "RPBE points that settle a saddle, and its search for lower states, in the DFT code (73 atoms): 509 s on 16 vCPUs (AMD EPYC)."]}